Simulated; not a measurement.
{"formula": "Zr2Pd5Pt", "space_group": "Pbam", "property": "electric field gradients and quadrupole couplings", "method": {"name": "r²SCAN", "program": "our DFT code", "known_error": "These runs use's own PAW data, which differ from the ground state's."}, "notes": ["The gradients are for atoms at rest. Vzz is the tensor's principal value of largest size. A coupling is the size of eQVzz/h, for the isotope's tabulated quadrupole moment Q (Stone, IAEA, INDC(NDS)-0833, 2021). A site's number counts its element's sites in the structure's order.", "Spin–orbit coupling is left out, which can move the gradients at and beside Pt. In our tests it moved some heavy elements' by next to nothing, and Bi's in Bi₂Se₃ by over half.", "We haven't compared a gradient at Pt with measurement, so the known error doesn't cover it."], "caution": "Some of these results are doubtful; see the notes after them.", "structure": {"cell": {"a": 5.669, "b": 11.343, "c": 3.987}, "sites": [["Zr", "4g", 0.2458, 0.3758, 0], ["Pd", "2b", 0, 0, 0.5], ["Pd", "4g", 0.2464, 0.1259, 0], ["Pd", "4h", 0.0036, 0.7498, 0.5], ["Pt", "2d", 0, 0.5, 0.5]], "relaxed_in": "r²SCAN", "starting_structure": "a calculated one from the Alexandria database"}, "values": {"sites": {"Zr": {"Vzz_1e21_V_per_m2": 0.93, "asymmetry": 0.27, "isotope": "91Zr", "quadrupole_coupling_size_MHz": 3.94, "highest_NQR_line_MHz": 1.17}, "Pd1": {"Vzz_1e21_V_per_m2": -8.31, "asymmetry": 0.18, "isotope": "105Pd", "quadrupole_coupling_size_MHz": 133, "highest_NQR_line_MHz": 39.6}, "Pd2": {"Vzz_1e21_V_per_m2": -8.5, "asymmetry": 0.13, "isotope": "105Pd", "quadrupole_coupling_size_MHz": 136, "highest_NQR_line_MHz": 40.5}, "Pd3": {"Vzz_1e21_V_per_m2": -8.75, "asymmetry": 0.04, "isotope": "105Pd", "quadrupole_coupling_size_MHz": 140, "highest_NQR_line_MHz": 41.9}, "Pt": {"Vzz_1e21_V_per_m2": -16.4, "asymmetry": 0.15, "Vzz_axis": "at 90° to its shortest bond (to Zr)"}}}, "ground_state": {"method": "r²SCAN", "program": "our DFT code", "energy_above_hull_meV_per_atom": 16, "magnetic_order": "none"}, "notes_on_the_results": {"notes": ["By Löwdin's projections in our DFT code, Pt's d orbitals hold 9.00 electrons, and dxy + dx²−y² − (dxz + dyz)/2 − dz² is −0.06, with z along the axis of Vzz. These counts move charge from anions to cations, so they compare only between sites with like neighbours, and to about 0.03 electron. A positive imbalance makes Vzz more positive, but uneven p orbitals, which aren't counted, often outweigh it.", "The gradient at Pd1, Pd2, Pd3 and Pt is what is left of large parts that cancel. In our repeats of gradients over 0.3 × 10²¹ V/m² that passed our other checks, our DFT code's and VASP's sizes differed by over a quarter at 3 of 36 sites of Pd.", "At Zr, Pd1, Pd2 and Pd3, a coarser mesh of k-points may change the gradient by up to a quarter, or by 0.04 × 10²¹ V/m² where it is small."]}, "run_times": {"this_property": ["Our DFT code, r²SCAN single point with electric field gradients (16 atoms, 704 k-points): 1.8 min on 4 vCPUs (Intel Xeon).", "Our DFT code, r²SCAN single point with electric field gradients on a coarser k-mesh as a check (16 atoms, 324 k-points): 1.9 min on 4 vCPUs (Intel Xeon).", "Our DFT code, r²SCAN single point (16 atoms, 324 k-points): 39 s on 16 vCPUs (Intel Xeon).", "Together these used 25 vCPU-minutes."]}}